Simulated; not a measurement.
{"formula": "ScMn2Pd8", "space_group": "C2/m", "property": "magnetocrystalline anisotropy and orbital moments", "method": {"name": "r²SCAN with spin–orbit coupling, in the projected form, by second variation, summed by tetrahedra", "program": "dft", "known_error": "On 20 ferromagnetic metals in our tests, given their measured structures and orders, it had the measured easy direction for 16 and the anisotropy constant within a factor of two for 10, but another order can reverse its sign. r²SCAN has no unique form for spins that can tilt. On 60 random magnets with small cells, in the DFT code but with smearing, older PAW data and coarser k-meshes, the spin–orbit part in its multicollinear form, which we trust less, differed from the projected form's by a median of 21%, and had the other sign for 6. In the projected form, second variation came within 10% of self-consistent runs for 56 of the 58 of those that had both."}, "notes": ["In the calculated order, spins are opposed in all of the Mn–Mn pairs at 2.92 Å and in none at 4.00 Å. The real crystal's pattern can be another.", "The anisotropy is for 0 K, and includes the dipolar energy. We haven't tested the orbital moments against measurements.", "An element's sites are numbered as they come in the structure.", "The remaining notes are on the crystal's structure and ground state.", "r²SCAN can give a metal moments that are too large, or that the real one lacks, and can choose the wrong order."], "caution": "Some of these results are doubtful; see the notes after them.", "structure": {"cell": {"a": 14.031, "b": 4.001, "c": 6.211, "beta": 106.11}, "sites": [["Sc", "2a", 0, 0, 0], ["Mn", "4i", 0.2749, 0, 0.3526], ["Pd", "4i", 0.0967, 0, 0.4616], ["Pd", "4i", 0.1816, 0, 0.9173], ["Pd", "4i", 0.3588, 0, 0.8077], ["Pd", "4i", 0.4561, 0, 0.2741]], "relaxed_in": "r²SCAN", "starting_structure": "a calculated one from the Alexandria database"}, "values": {"anisotropy_constant_MJ_per_m3": 0.082, "anisotropy_energy_meV_per_magnetic_atom": 0.043, "easy_axis": "b", "hard_axis": "[203]", "direction_is_clear_of_the_k_point_error": true, "orbital_moments_μB": {"spins along b": {"Mn": 0.016, "Pd1": 0.005, "Pd4": -0.003}, "spins along [−0.21 0 1]": {"Mn": 0.015, "Pd1": 0.0, "Pd4": 0.004}}}, "ground_state": {"method": "r²SCAN", "program": "dft", "energy_above_hull_meV_per_atom": 30, "magnetic_order": "antiferromagnetic"}, "notes_on_the_results": {"notes": ["Spin–orbit coupling is added to the collinear state by second variation. In r²SCAN the spin moments within atomic spheres are Mn ±4.14 μB.", "The easiest direction is b. Spins along [−0.21 0 1] cost 0.043 meV per magnetic atom more, and along [203], the hardest, 0.150. The barrier between the first two is K = 0.082 MJ/m³, to within about 0.026 from the k-points and how they are summed.", "In meV per magnetic atom, the energy along [−0.21 0 1] less that along b is made of −0.005 from spin–orbit coupling in second variation with smearing, +0.002 from removing the smearing and +0.046 from the dipolar fields between the atoms (without a sample's shape). Half the change in each element's spin–orbit energy is Sc +0.000, Mn +0.031, Pd −0.029. That splits what two elements cause together equally between them, and would add up to the first part if second order were exact. Here the shares add up to +0.002, which is far from it, so they are at best a rough guide to which element causes the anisotropy.", "Orbital moments are means over a site's atoms, projected on orthogonalised (Löwdin) atomic orbitals, in second variation, and positive where parallel to the atom's spin.", "The elements' parts nearly cancel, so second variation may be far off a self-consistent result.", "The dipolar part is summed over the spin density of the run without spin–orbit coupling. It leaves out each atom's field on itself, taking an atom to be all the points that lie nearest to it.", "In its projected form, r²SCAN sees the spin density only along the direction that is being tested, so a tilt of the spins away from that direction has no exchange field.", "The finest k-mesh has 6,561 points. The directions' energies are summed on it by tetrahedra, which have no smearing but converge more slowly with the k-mesh. The density, the spin and orbital moments and the elements' shares have a Gaussian smearing of 0.1 eV. The PAW data and the cutoff, of 528 eV, are the defaults of the DFT code."]}, "run_times": {"this_property": ["r²SCAN single point (11 atoms, 243 k-points, spin-polarised): 34 s on 8 vCPUs (Intel Xeon).", "NumPy and SciPy, dipolar sum over the spin density: 4 s on 8 vCPUs (Intel Xeon).", "r²SCAN single point with force-theorem magnetic anisotropy, continued from the converged state, 2 runs (11 atoms, 243 k-points, spin-polarised): 7.8 min (1,944-point k-mesh for the non-self-consistent bands) and 21 min (6,561-point k-mesh for the non-self-consistent bands) on 8 vCPUs (Intel Xeon).", "Together these used 3.9 vCPU-hours."]}}